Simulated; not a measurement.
{"formula": "V12RuGe3", "space_group": "Pmmm", "property": "relaxed structure and formation energy", "method": {"name": "r²SCAN", "program": "dft", "known_error": "On alloys and other crystals with few anions or none in our tests, it missed measured formation enthalpies by 0.05 eV per atom and volumes by 1.5% on average. Its competing phases and elements may have used any of our builds. Put on one zero, their energies agreed within 0.13 meV per atom in nine of ten, but about one magnetic run in fifty ended in another state."}, "notes": ["A learned potential took the relaxation's first steps, and DFT finished it. No distortion of lower symmetry was looked for, except any that an order of spins or orbitals brings, so the crystal may be unstable against one.", "The hull is built from a list of measured and predicted phases of these elements, in the same method. Most of those were relaxed by a learned potential and then loosely by DFT, which in a few left the potential's cell as it was.", "In our tests the cohesive energies of 22 transition metals missed by 0.4 eV per atom on average, and a compound carries its elements' errors in proportion.", "The states at the Fermi level are averaged over about 0.1 eV.", "A label such as V1 counts that element's sites, in the structure's order.", "The formation energy is relative to bcc V, hcp Ru and diamond Ge.", "Our list of phases has no other structure of this formula, so none was compared."], "structure": {"cell": {"a": 4.738, "b": 4.734, "c": 9.468}, "sites": [["V", "2m", 0, 0.2522, 0], ["V", "2n", 0, 0.2473, 0.5], ["V", "2s", 0.5, 0, 0.1189], ["V", "2s", 0.5, 0, 0.3704], ["V", "4x", 0.253, 0.5, 0.2486], ["Ru", "1f", 0.5, 0.5, 0], ["Ge", "1h", 0.5, 0.5, 0.5], ["Ge", "2q", 0, 0, 0.2513]], "relaxed_in": "r²SCAN", "before_relaxation": {"source": "a calculated one from the Alexandria database", "space_group": "Pmmm", "cell": {"a": 4.752, "b": 4.763, "c": 9.533}, "sites": [["V", "2m", 0, 0.2516, 0], ["V", "2n", 0, 0.2453, 0.5], ["V", "2s", 0.5, 0, 0.1202], ["V", "2s", 0.5, 0, 0.3708], ["V", "4x", 0.2519, 0.5, 0.2483], ["Ru", "1f", 0.5, 0.5, 0], ["Ge", "1h", 0.5, 0.5, 0.5], ["Ge", "2q", 0, 0, 0.2517]]}}, "values": {"formation_energy_eV_per_atom": -0.364, "energy_above_hull_meV_per_atom": 10, "cohesive_energy_eV_per_atom": 4.99, "band_gap_eV": 0.0, "states_at_fermi_level_per_eV_per_atom": 0.91, "unenhanced_sommerfeld_coefficient_mJ_per_K2_per_mol_of_atoms": 2.14, "density_g_per_cm3": 7.27, "volume_Å3_per_atom": 13.27, "magnetic_order": "none", "dimensions_of_bonding": 3, "is_polar": false, "nearest_neighbours_Å": {"V–V": 2.25, "V–Ge": 2.62, "V–Ru": 2.62}, "neighbours": {"V1 and V3": "10 V (2 at 2.25 to 2.39 and 8 at 2.88 to 2.91 Å), 2 Ru at 2.62 to 2.64 Å and 2 Ge at 2.66 to 2.68 Å", "V2 and V4": "10 V (2 at 2.34 to 2.45 and 8 at 2.88 to 2.92 Å) and 4 Ge at 2.62 to 2.67 Å", "V5": "10 V (2 at 2.34 to 2.40 and 8 at 2.88 to 2.92 Å), 1 Ru at 2.63 Å and 3 Ge at 2.65 Å", "Ru": "12 V (4 at 2.62, 4 at 2.63 and 4 at 2.64 Å) [icosahedron]", "Ge1 and Ge2": "12 V at 2.62 to 2.68 Å [icosahedron]"}, "lowest_mixture_of_other_formulas": [{"formula": "V3Ge", "space_group": "Pm-3n", "share_of_atoms": 0.75, "formation_energy_eV_per_atom": -0.384, "structure_is_from": "the Materials Project"}, {"formula": "V3Ru", "space_group": "Immm", "share_of_atoms": 0.25, "formation_energy_eV_per_atom": -0.341, "structure_is_by_analogy": true}], "energy_above_that_mixture_meV_per_atom": 10}, "notes_on_the_results": {"notes": ["The relaxed crystal is itself among the listed phases, one from Alexandria.", "No lower state came from starting with parallel or opposed spins."]}, "run_times": {"relaxation_and_ground_state": ["The learned potential PET-OMat, first guess at the structure, which DFT may not use (16 atoms): 11 s on 4 vCPUs (AMD EPYC).", "r²SCAN single point, 11 runs (16 atoms): from 14 s (48 k-points, spin-polarised) to 3.0 min (144 k-points, spin-polarised, light settings) on 4 vCPUs, summing to 8.5 min.", "r²SCAN single point, 9 runs (spin-polarised, light settings): from 7 s to 45 s (both of those: 16 atoms, 144 k-points) on 16 vCPUs, summing to 2.6 min.", "r²SCAN relaxation (16 atoms, 180 k-points, 6 steps): 31 s on 4 vCPUs (AMD EPYC 9R45).", "r²SCAN single point with band energies (16 atoms, 216 k-points, bands at 207 k-points): 3 s on one H100 GPU.", "Together these used 79 vCPU-minutes and 3 s of an H100."]}}